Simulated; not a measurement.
{"property": "XPS core-level shifts at a defect", "host": "Hf₀.₅Zr₀.₅O₂ in hafnia's polar orthorhombic form, with Hf and Zr in alternate (001) planes", "formula": "HfZrO4", "space_group": "Pc", "defect": "Mg on a site of Hf next to Y on a site of Zr", "symbol": "Mg_Hf–Y_Zr(-1)", "charge": -1, "series": ["Core-level shifts of Y in Hf₀.₅Zr₀.₅O₂ in hafnia's polar orthorhombic form, with Hf and Zr in alternate (001) planes", "Core-level shifts of Mg in Hf₀.₅Zr₀.₅O₂ in hafnia's polar orthorhombic form, with Hf and Zr in alternate (001) planes", "Core-level shifts of the host's atoms around a guest on a site of Hf next to Y on a site of Zr in Hf₀.₅Zr₀.₅O₂ in hafnia's polar orthorhombic form, with Hf and Zr in alternate (001) planes"], "method": "Every value is calculated by DFT, and not measured, in the plane-wave PAW program VASP 6.6.1. The cell has 144 sites, on a lattice from r²SCAN in our DFT code, with one mean-value k-point, a cutoff of 410 eV and the PAW files Hf_sv_GW, Mg_GW, O, Y_sv and Zr_sv. The start is the lowest state of this charge in an earlier search of many sites, shapes and spins, in r²SCAN and HSE06, and in further HSE06 relaxations that bettered it. Its relaxation is in the meta-GGA r²SCAN, as a closed shell. That state's bonds, charges and core levels are used to choose at most three atoms, within 5.5 Å of the defect. On that structure, r²SCAN, the screened hybrid HSE06 and the GGA PBEsol give each one's binding energy as the difference of two total energies (ΔSCF), without and with a whole core hole. Its electron leaves the cell, the valence electrons relax, and the atoms and the other core electrons are held. The hole has no spin, and there is no spin–orbit coupling. Such an energy holds a constant of the PAW file, so only its shift is given, from a reference in the same supercell. Our own code aligns each cell with the perfect one by its far atoms' core levels, and takes out the potential of a charged defect's images, as Kumagai and Oba's point charges (Phys. Rev. B 89, 195205) in the crystal's calculated static permittivity. Bader charges are from critic2, with the smooth valence density summed in the whole density's basins, so they can differ from all-electron ones. The warm-ups start from neutral atoms' density, which in a charged cell draws a harmless warning from VASP's mixer (BRMIX).", "definitions": "A positive shift is to a higher binding energy. It's that between two peaks of one sample, with one Fermi level, in the limit of few defects. A defect that moves the Fermi level also moves all the peaks together, which isn't counted. A charged defect's own potential is counted, with no screening by free carriers or by a nearby defect of the other sign. The initial-state part is from the Kohn–Sham core level in the ground state, and the screening part is the rest, which is negative where the electrons screen the hole better than at the reference. The final state is the one that an SCF with a closed shell reached, and there are no satellites, widths or intensities. Few atoms lie beside a dilute defect, so a shift doesn't show that its peak could be seen. A small v is a vacancy.", "lab_check": "This method missed its lab check, whose mark was a mean miss of 25%. On 36 shifts of a host's atom with one or two known bonds changed, r²SCAN's mean miss was 0.63 eV, or 56% of the measured shifts' mean size (59% in HSE06 and 52% in PBEsol). Of the 34 that were measured at 0.3 eV or more, it gave 33 the right sign and 1 almost no shift, but it gave the smaller shift of Si–H in silicon the wrong sign. All are lines of O, C, Si, Ge or As, so no metal's line was checked, and none was measured at a lone defect in a bulk crystal. They are of the same bond at a surface, at an interface or in a film, where its strain, screening and charge differ. Our shift was too large in 13 of the 14 where our defect was charged (mostly O–H), and too small in 15 of the 22 where it was neutral. On 6 shifts between two forms of a guest, mostly in heavily doped or implanted samples, r²SCAN's mean miss was 2.55 eV (89%), with every sign right. Most of that miss is from two shifts in SiO₂ between forms of opposite charge, which it made about 2.5 times too large.", "known_error": "In our tests in r²SCAN, a cell about twice as large moved 35 shifts at 16 charged defects by a mean 0.02 eV (1.5% of their mean size) and at most 0.08, and 12 shifts at 6 neutral ones by a mean 0.04 eV (6%) and at most 0.15, at a deep defect in silicon. A cutoff of 600 eV with harder PAW files for the light elements moved 20 shifts by a mean 0.01 eV (0.7%). Like atoms' core levels in the perfect cells differ by up to 0.04 eV, and mostly by under 0.01, so a shift of under 0.1 eV means little. Searching 61 defects again, with three times the random moves, found a lower state at 7 of their 183 stable charges (4%).", "notes": ["In our test on one pair of gas molecules, the frozen core of this PAW file for Mg made the Mg 2p shift 13% larger than all-electron ΔSCF's in PySCF."], "lines": [{"line": "Y 3d", "atom": "Y1", "which": "the defect's own Y", "neighbours_in_r²SCAN": "8 O at 2.13 to 2.92 Å", "Bader_charge_in_r²SCAN_e": 2.25, "against": "the line of Y_Hf(-1) in the same crystal", "shift_eV": {"r²SCAN": 0.28, "HSE06": 0.3, "PBEsol": 0.26}, "agreement_between_methods": "The three methods agree on the sign. They span 0.04 eV, or 14% of their mean size.", "parts_in_r²SCAN_eV": {"initial_state": 0.28, "screening": 0.0}, "alignment_and_images_included_in_r²SCAN_eV": -0.11, "reference_sites_in_r²SCAN": [{"neighbours": "7 O at 2.16 to 2.35 Å", "Bader_charge_e": 2.24}]}, {"line": "Mg 2p", "atom": "Mg2", "which": "the defect's own Mg", "neighbours_in_r²SCAN": "7 O at 2.07 to 2.63 Å", "Bader_charge_in_r²SCAN_e": 1.7, "against": "the line of Mg_Hf(-2) in the same crystal", "shift_eV": {"r²SCAN": 0.1, "HSE06": 0.12, "PBEsol": 0.09}, "agreement_between_methods": "The three methods don't settle the sign, as at least one is within 0.1 eV of zero. They span 0.03 eV, or 29% of their mean size.", "parts_in_r²SCAN_eV": {"initial_state": 0.13, "screening": -0.03}, "alignment_and_images_included_in_r²SCAN_eV": 0.08, "reference_sites_in_r²SCAN": [{"neighbours": "7 O at 2.06 to 2.52 Å", "Bader_charge_e": 1.71}]}, {"line": "O 1s", "atom": "O7", "which": "the O whose bonds the defect changes most, or one of several such, which is on or near a site of its own, 2.1 Å from the nearest part of the defect", "neighbours_in_r²SCAN": "1 O at 1.50 Å, 1 Mg at 2.13 Å, 1 Hf at 2.23 Å and 1 Y at 2.43 Å", "Bader_charge_in_r²SCAN_e": -0.76, "against": "the line of O on the same kind of site in the perfect crystal", "note": "With the hole the lowest empty level lies only 0.12 eV in PBEsol above the highest filled one, at this k-point, and the far atoms feel only part of the charge that they do of a hole in the perfect crystal (73% in PBEsol). So some charge may have fallen towards that hole, or another final state may lie close by, and this shift is less sure.", "shift_eV": {"r²SCAN": 2.41, "HSE06": 2.58, "PBEsol": 2.24}, "shift_from_the_mean_line_of_all_its_sites_eV": {"r²SCAN": 2.19, "HSE06": 2.34, "PBEsol": 2.02}, "agreement_between_methods": "The three methods agree on the sign. They span 0.34 eV, or 14% of their mean size.", "parts_in_r²SCAN_eV": {"initial_state": 2.29, "screening": 0.12}, "alignment_and_images_included_in_r²SCAN_eV": -0.29, "reference_sites_in_r²SCAN": [{"share": 0.25, "neighbours": "2 Hf at 2.12 to 2.24 Å and 2 Zr at 2.15 to 2.26 Å", "Bader_charge_e": -1.34, "shift_from_the_mean_eV": 0.21}, {"share": 0.25, "neighbours": "2 Hf at 2.13 to 2.25 Å and 2 Zr at 2.13 to 2.26 Å", "Bader_charge_e": -1.34, "shift_from_the_mean_eV": 0.23}, {"is_this_atom's": true, "share": 0.25, "neighbours": "2 Hf at 2.04 to 2.13 Å and 1 Zr at 2.17 Å", "Bader_charge_e": -1.32, "shift_from_the_mean_eV": -0.22}, {"share": 0.25, "neighbours": "2 Zr at 2.04 to 2.16 Å and 1 Hf at 2.13 Å", "Bader_charge_e": -1.32, "shift_from_the_mean_eV": -0.22}]}], "structure_in_r²SCAN": {"shape": "One Y lies on a 7-fold site of Zr, with 8 O at 2.13 to 2.92 Å. One Mg lies on a 7-fold site of Hf, with 7 O at 2.07 to 2.63 Å. Those two atoms are 3.81 Å apart. Of the host's other atoms, these have drawn together: O–O from 2.72 to 1.50 Å. Of the host's other atoms, these have drawn apart: O–Hf from 2.14 to 3.06 Å.", "largest_force_eV_per_Å": 0.03, "triplet_above_the_closed_shell_at_this_structure_and_k_point_eV": 3.4, "nearest_and_most_shifted_atoms": {"columns": "atom, x, y and z (Å from the defect's middle), Bader charge (e), and initial-state shift (eV; Mg 2p, O 1s and Y 3d) from its own site in the perfect crystal, or for one of the defect's own atoms from its reference", "rows": ["Y1 -0.179 1.350 -1.329 +2.25 +0.28", "Mg2 0.179 -1.349 1.329 +1.70 +0.13", "O3 -1.327 -2.271 2.413 -1.37 -0.50", "O4 0.626 -0.289 3.091 -1.34 -0.50", "O5 1.355 -2.693 2.485 -1.36 -0.46", "O6 1.659 -0.156 0.374 -1.37 -0.36", "O7 -1.157 0.087 0.503 -0.76 +2.29", "O8 0.671 -0.398 -2.207 -1.33 -0.59", "O9 1.173 -2.704 -0.073 -1.38 -0.64", "O10 1.196 2.482 -0.007 -1.35 -0.43", "O11 -2.001 0.326 -2.225 -1.32 -0.52", "O12 -1.337 2.823 -2.652 -1.36 -0.41", "O13 -1.475 2.783 0.007 -1.35 -0.13", "O14 1.416 2.466 -2.656 -1.34 -0.25", "O15 -1.598 -2.491 -0.234 -1.30 -0.60", "O16 -2.626 -0.223 0.407 -0.74 +2.51"]}, "references": {"Mg_Hf(-2)": "One Mg lies on a 7-fold site of Hf, with 7 O at 2.06 to 2.52 Å.", "Y_Hf(-1)": "One Y lies on a 7-fold site of Hf, with 7 O at 2.16 to 2.35 Å."}, "primitive_cell_Å": ["0.0000 5.0511 0.0000", "-0.0077 0.0000 5.0781", "5.2654 0.0000 -0.0080"], "supercell_matrix": [[-2, 1, -1], [1, -2, -1], [-1, -2, 1]], "nearest_image_Å": 12.5}, "run_times": ["r²SCAN relaxation in VASP, with core levels and a triplet's single point, 3 runs (144 atoms): 835 to 928 s each on 16 vCPUs (AMD EPYC, Intel Xeon).", "r²SCAN relaxation of the perfect cell in VASP, with core levels (144 atoms): 748 s on 16 vCPUs (AMD EPYC).", "r²SCAN single point in VASP, and its Bader charges in critic2, 4 runs (144 atoms): 177 to 243 s each on 16 vCPUs (AMD EPYC, Intel Xeon).", "r²SCAN single points without a core hole and with each, in VASP, from a semilocal warm-up, 4 runs (144 atoms): 659 to 1,231 s each on 16 vCPUs (AMD EPYC, Intel Xeon).", "HSE06 single point without a core hole, in VASP, from a semilocal warm-up, 4 runs (144 atoms): 952 to 1,587 s each on 16 vCPUs (AMD EPYC, Intel Xeon).", "HSE06 single point with a core hole, in VASP, from a semilocal warm-up, 9 runs (144 atoms): 953 to 2,092 s each on 16 vCPUs (AMD EPYC, Intel Xeon).", "PBEsol single points without a core hole and with each, in VASP, from a semilocal warm-up, 4 runs (144 atoms): 225 to 459 s each on 16 vCPUs (AMD EPYC, Intel Xeon).", "PBEsol single point without a core hole, in VASP, from a semilocal warm-up (144 atoms): 122 s on 16 vCPUs (AMD EPYC)."]}